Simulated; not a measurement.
{"formula": "LaNi4Al6", "space_group": "P-6m2", "property": "Bader charges", "method": {"name": "r²SCAN, with Bader's analysis of the density", "program": "our DFT code", "known_error": "In our tests on over 100 crystals, our DFT code's and VASP's mean charges of an element differed by 0.01 e in the median, and by about 0.3 e at most, in perchlorates, where our DFT code's match a calculation with all the electrons."}, "notes": ["Sites are numbered by element in the order of the structure's list, and are given only where an element's atoms differ by 0.05 e or more.", "A Bader charge is not an oxidation state: in a salt it's usually smaller, and in an alloy it also counts how the atoms share the space.", "Our own script averages the atoms' charges, and gives any maximum of the density on a bond between two like atoms of a non-metal or metalloid to those atoms.", "Electrons between the atoms, as in an electride, count as an atom's unless the density has a maximum there."], "structure": {"cell": {"a": 6.93, "c": 3.969}, "sites": [["La", "1a", 0, 0, 0], ["Ni", "1c", "1/3", "2/3", 0], ["Ni", "3k", 0.7884, 0.2116, 0.5], ["Al", "3j", 0.533, 0.467, 0], ["Al", "3k", 0.2036, 0.7964, 0.5]], "relaxed_in": "r²SCAN", "starting_structure": "a calculated one from the Alexandria database"}, "values": {"mean_charges_e": {"La": 1.4, "Ni": -2.49, "Al": 1.43}, "charges_of_unlike_sites_e": {"Ni1": -3.83, "Ni2": -2.04, "Al1": 1.5, "Al2": 1.35}, "mean_basin_volumes_Å3": {"La": 21.0, "Ni": 22.7, "Al": 8.9}}, "ground_state": {"method": "r²SCAN", "program": "our DFT code", "energy_above_hull_meV_per_atom": 65, "magnetic_order": "none"}, "run_times": {"this_property": ["Our DFT code, r²SCAN single point with Bader charges (11 atoms, 637 k-points): 46 s on 4 vCPUs (AMD EPYC)."]}}